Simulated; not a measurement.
{"formula": "Cs2ZrI6", "space_group": "Fm-3m", "property": "spin–orbit splittings at the band edges", "method": {"name": "r²SCAN with spin–orbit coupling", "program": "dft", "known_error": "In our tests on 11 semiconductors with no atom heavier than tellurium, r²SCAN's split-off energies were typically 5% under the measured ones (in Carrier and Wei, arXiv:cond-mat/0403409), while its gaps are usually too narrow, and its spin splittings have had only one test against measurement (Sakano et al., arXiv:1205.3005)."}, "notes": ["The bands, and so the gap, were made self-consistent with spin–orbit coupling, with no atom moved.", "The crystal has an inversion, which with time reversal keeps every level twofold, so no band's spins are split.", "The remaining notes are on the crystal's structure and ground state.", "The gap of a halide in r²SCAN+rVV10 is typically 25 to 35% too narrow, by our tests.", "With spin–orbit coupling a gap in r²SCAN+rVV10 is usually too narrow, so it needn't be nearer the real one than the gap without."], "values": {"r²SCAN_gap_without_the_coupling_eV": 2.02, "r²SCAN_gap_with_the_coupling_eV": 1.84, "valence_top_at": "Γ", "conduction_bottom_at": "X", "valence_spin_splitting_meV": 0, "valence_spin_splitting_coefficient_α_eV_Å": 0, "conduction_spin_splitting_meV": 0, "conduction_spin_splitting_coefficient_α_eV_Å": 0}, "structure": {"cell": {"a": 11.603}, "sites": [["Cs", "8c", 0.25, 0.25, 0.25], ["Zr", "4a", 0, 0, 0], ["I", "24e", 0.2469, 0, 0]], "relaxed_in": "r²SCAN+rVV10", "starting_structure": "a calculated one from the Materials Project"}, "ground_state": {"method": "r²SCAN+rVV10", "program": "dft", "energy_above_hull_meV_per_atom": 0, "magnetic_order": "none"}, "notes_on_the_results": {"notes": ["Without the coupling, the valence edge at Γ is a threefold level. With it, the second pair of levels there lies under 1 meV lower than the first, and the third 56 meV lower. The closest fit to one threefold level has a split-off energy of 56 meV. That doesn't count as a value, since without the coupling another level lies only 215 meV beyond it, and may be among those pairs.", "Without the coupling, the conduction edge isn't a threefold level that lies clear of the other bands, so it gets no split-off energy."]}, "run_times": {"this_property": ["r²SCAN single point, 2 runs (9 atoms): 7 s (3×3×3 k-mesh) and 11 s (5×5×5 k-mesh) on 4 vCPUs (Intel Xeon).", "r²SCAN single point with band energies, 2 runs (9 atoms, 3×3×3 k-mesh): 9 s (bands at 11 k-points) and 14 s (bands at 22 k-points) on 4 vCPUs (Intel Xeon).", "r²SCAN+SOC single point with band energies (9 atoms, 3×3×3 k-mesh, with a search for the band edges over many further k-points): 9 s on 16 vCPUs (Intel Xeon).", "Together these used 5.1 vCPU-minutes."]}}